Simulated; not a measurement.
{"formula": "Co3Ga2Al", "space_group": "P4/mmm", "property": "plasma frequency and Fermi velocity", "method": {"name": "r²SCAN", "program": "The DFT code and BoltzTraP2 26.3.1", "known_error": "In our tests on 28 metals, its plasma frequencies missed the measured ones by 13% in the median and were mostly too high, most of all in the magnets Fe and FeSn, at 1.7 and 2.6 times the measured."}, "notes": ["BoltzTraP2 interpolated the bands from 387 irreducible k-points. The sums over the Fermi surface are at 300 K, without spin–orbit coupling. The plasma frequency is Drude's, unscreened. All electrons are taken to have one mean free path λ, which isn't calculated. Correlations that make electrons heavier are left out.", "These are the figures of the magnetic order that is given, and can change much with that order.", "The remaining notes are on the crystal's structure and ground state.", "r²SCAN can give a metal moments that are too large, or that the real one lacks, and can choose the wrong order."], "values": {"plasma_frequency_eV": 4.26, "rms_fermi_velocity_1e5_m_per_s": 5.14, "resistivity_times_mean_free_path_1e-16_ohm_m2": 14.7, "lowest_plasma_frequency_eV": 2.9, "highest_plasma_frequency_eV": 4.8, "resistivity_times_mean_free_path_along_best_axis_1e-16_ohm_m2": 11.4, "resistivity_times_mean_free_path_along_worst_axis_1e-16_ohm_m2": 35.7}, "structure": {"cell": {"a": 2.872, "c": 8.395}, "sites": [["Co", "1a", 0, 0, 0], ["Co", "2g", 0, 0, 0.3332], ["Ga", "2h", 0.5, 0.5, 0.168], ["Al", "1d", 0.5, 0.5, 0.5]], "relaxed_in": "r²SCAN", "starting_structure": "a calculated one from the Open Quantum Materials Database"}, "ground_state": {"method": "r²SCAN", "program": "dft", "energy_above_hull_meV_per_atom": 0, "magnetic_order": "antiferromagnetic"}, "notes_on_the_results": {"notes": ["The plasma frequency is 4.80 eV in the ab plane and 2.90 along c, with a root mean square of 4.26.", "The resistivity times λ is 11.4 × 10⁻¹⁶ Ω m² in the ab plane and 35.7 along c, with a harmonic mean of 14.7."]}, "run_times": {"this_property": ["r²SCAN single point with band energies, 5 runs (12 atoms, 576 k-points, spin-polarised): from 34 s to 52 s (both of those: bands at 320 k-points) on 16 vCPUs (AMD EPYC), summing to 3.6 min.", "BoltzTraP2, band interpolation and Boltzmann transport, 3 runs (12 atoms, 20 bands): from 7 s (70 irreducible k-points) to 9 s (387 irreducible k-points) on 4 vCPUs (AMD EPYC), summing to 23 s.", "Together these used 59 vCPU-minutes."]}}